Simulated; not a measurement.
{"film": "amorphous La₂Hf₂O₇", "guest": "Y", "charge": "+3", "method": "Plane-wave PAW DFT in our DFT code, at Γ, in fixed periodic cells with one added atom of the guest. Many starts were proposed by a learned potential, and r²SCAN found every structure here, with a cutoff of 330 eV, coarse grids and a held total spin. Energies are single points at those structures, with a free spin and the program's search for lower electronic states, in r²SCAN, r²SCAN+rVV10 and PBEsol at 570 eV, and in HSE06 and DD-PBE0 at 510 eV. (The cutoffs are smooth, and the program's warnings quote their upper ends, 10% higher.) Another method may prefer another site, spin or path than r²SCAN's. DD-PBE0 is PBE0 with 1/ε∞ of exact exchange, here 0.24. A full shell with a wide gap was tested for a magnetic state only in r²SCAN. There is no spin–orbit coupling, and no thermal or zero-point term. A cell's highest filled and lowest empty Kohn–Sham levels are given where they lie at the guest, shifted for its images, which can put them outside the gap.", "cells": "The film is modelled by 6 periodic cells, with no surface, which were chosen from 8 for a low energy and a wide gap. First the learned potential PET-MAD-S 1.6 quenched them from the melt at a median rate of about 80 K/ps, with springs to keep hot anions from pairing. r²SCAN, in an earlier build of our DFT code, then aged each by keeping whichever of over 100 local disturbances lowered it, and r²SCAN+rVV10 relaxed it to zero stress. This record uses 2 of them.", "check_against_measurements": "This film and charge haven't been checked. In the method's main check, which it missed, singly charged ions' barriers in SiO₂ and As₂Se₃ were about a quarter too low. Six looser comparisons were from 56% too low to 31% too high, and four disputed or doubtful measurements were missed by factors of 2 to 9.", "known_errors": "Cells' barriers scatter by a median 21% of their mean. A missed chain leaves a barrier too high, and a missed site too low. Searched twice as hard from another seed, 11 barriers under 2.8 eV moved by a mean of 7% (37% at worst). Higher ones are usually too high: 11 moved by a mean of 12% (39% at worst), mostly downwards. The RPA, at r²SCAN's structures, differed from 113 full shells' barriers by a mean of 4%, and VASP's r²SCAN from 14 barriers by 1%. In cells four times as large, 9 barriers at charge +1 moved by a mean of 1.4%, and 3 other saddles weren't found again. Real films have rarer and deeper traps, and other defects, than a few small cells do.", "film_alone": {"atoms_in_a_cell": {"Hf": 20, "La": 20, "O": 70}, "density_g_per_cm3": 7.73, "r²SCAN_permittivity_at_Γ_as_a_median_of_three_cells": {"static": 21.91, "optical": 4.13}, "gap_at_Γ_eV": {"r²SCAN": 4.1, "r²SCAN+rVV10": 4.03, "PBEsol": 3.6, "HSE06": 5.19, "DD-PBE0": 5.84}}, "definitions": "A cell's barrier is the highest top on the lowest chain of hops found that takes the guest from its lowest site to a site at least 10 Å away, and counts from the lowest site. The search, in r²SCAN, pulled the guest from the low sites in many directions, ran elastic bands between some of them, converged the saddles that mattered, and relaxed to both sides of each. The other methods were run only at the first site and r²SCAN's one or two highest tops, so they can miss their own highest. It's that atom's own barrier, with no field and no other defect. The charge is the whole cell's, and the barrier has no correction for its images. The film's strain energy is that of its atoms as they stand, with the guest taken away, over the untouched film. Its lasting change compares the last site with the first, each emptied and relaxed. Two of the film's atoms count as bonded up to 0.33 Å over their covalent radii's sum, unless both are Si, Ge, B or P and they share two or more N, O or C neighbours. A bond is listed as broken or made only if their distance also changes by over 0.5 Å, and a metal's contacts with metals, Si or Ge aren't listed.", "this_charge's_mean_energy_over_the_stablest_at_mid-gap_eV": {"r²SCAN": 0.0, "HSE06": 0.0}, "mean_barrier_eV": {"r²SCAN": 3.89, "r²SCAN+rVV10": 3.91, "PBEsol": 3.42, "HSE06": 3.83, "DD-PBE0": 3.85}, "methods_spread_percent_of_r²SCAN's": 13, "methods_agree_on_the_cells'_order": true, "rates": {"about": "log₁₀ of the rate a second of such a move, from each method's mean barrier, with an assumed prefactor of 10¹³ a second, no field, and the film and the charge unchanged. An error of 0.2 eV is 1.5 powers of ten at 400 °C.", "100 °C": {"r²SCAN": -39.5, "r²SCAN+rVV10": -39.8, "PBEsol": -33.2, "HSE06": -38.7, "DD-PBE0": -39.0, "r²SCAN's_slowest_and_fastest_cells": [-48.7, -30.5]}, "400 °C": {"r²SCAN": -16.1, "r²SCAN+rVV10": -16.3, "PBEsol": -12.6, "HSE06": -15.7, "DD-PBE0": -15.8, "r²SCAN's_slowest_and_fastest_cells": [-21.2, -11.1]}}, "by_cell": {"cell 1": {"search": "8 paths that a learned potential proposed, 176 pulls and 11 bands met 117 sites and 36 converged saddles, in 9,595 force calls, of which the last 5,032 gained little or nothing.", "barrier_eV": {"r²SCAN": 3.22, "r²SCAN+rVV10": 3.25, "PBEsol": 2.82, "HSE06": 3.19, "DD-PBE0": 3.22}, "r²SCAN": {"lowest_site": {"film's_bonds_changed": {"broken": {"Hf–O": 1, "La–O": 9}, "made": {"Hf–O": 1, "La–O": 7}}, "neighbours_Å": "O 2.19, O 2.20, O 2.25, O 2.27, O 2.28, O 2.53", "guest's_Bader_charge_e": 2.18, "cell's_moment_μB": 0, "film's_strain_energy_eV": 5.64, "atoms_within_3.6_Å_of_the_guest_xyz": "O 1.45 -1.63 0.21; O 0.66 1.80 -1.08; O 1.22 0.62 1.78; O -1.65 1.32 0.82; O -1.62 0.07 -1.61; O -1.77 -1.71 0.56; Hf -2.98 -0.20 -0.19; Hf 2.87 -0.52 1.30; O 3.14 0.21 -0.62; La 0.87 2.96 1.28; La 0.45 -3.09 -1.29"}, "highest_top": {"distance_from_the_lowest_site_Å": 10.1, "film's_bonds_changed_since_then": {"broken": {"Hf–O": 3, "La–O": 13}, "made": {"Hf–O": 3, "La–O": 13}}, "neighbours_Å": "O 2.11, O 2.14, O 2.18, O 2.23, O 2.37, O 2.89", "guest's_Bader_charge_e": 2.15, "cell's_moment_μB": 0, "film's_strain_energy_eV": 8.24, "atoms_within_3.6_Å_of_the_guest_xyz": "O 1.74 0.54 -1.05; O -0.88 -1.21 1.53; O -0.20 1.45 1.62; O -0.48 -1.92 -1.03; O -2.05 0.61 -1.03; O 2.05 -1.30 1.57; Hf -2.00 -2.40 0.33; La 0.54 -0.58 -3.06; Hf -1.02 -0.06 3.16; La -2.28 2.37 0.64; La 2.36 0.85 2.26"}, "hops": [{"top_eV": 2.01, "neighbours_at_the_top_Å": "O 2.14, O 2.16, O 2.20, O 2.21, O 3.15", "next_site_eV": 1.11, "neighbours_there_Å": "O 2.12, O 2.20, O 2.22, O 2.25, O 2.36, O 2.86", "guest_moves_Å": 3.4, "film's_largest_move_Å": 2.2, "lesser_sites_passed": 4}, {"top_eV": 2.22, "neighbours_at_the_top_Å": "O 2.07, O 2.09, O 2.16, O 2.32, La 3.09", "next_site_eV": 0.31, "neighbours_there_Å": "O 2.08, O 2.21, O 2.25, O 2.25, O 2.35", "guest_moves_Å": 2.7, "film's_largest_move_Å": 1.1}, {"top_eV": 1.83, "neighbours_at_the_top_Å": "O 2.03, O 2.10, O 2.12, O 2.15", "next_site_eV": 1.23, "neighbours_there_Å": "O 2.10, O 2.12, O 2.15, O 2.19, O 2.34", "guest_moves_Å": 2.6, "film's_largest_move_Å": 1.6, "lesser_sites_passed": 2}, {"top_eV": 2.38, "neighbours_at_the_top_Å": "O 2.07, O 2.15, O 2.17, O 2.27, O 3.15", "next_site_eV": 0.9, "neighbours_there_Å": "O 2.10, O 2.15, O 2.21, O 2.31, O 2.45", "guest_moves_Å": 2.7, "film's_largest_move_Å": 1.1, "lesser_sites_passed": 2}, {"top_eV": 2.42, "neighbours_at_the_top_Å": "O 2.09, O 2.12, O 2.25, O 2.28, O 2.58, O 2.70, La 3.02", "next_site_eV": 1.93, "neighbours_there_Å": "O 2.06, O 2.12, O 2.23, O 2.27, O 2.32, O 3.07, La 3.10, O 3.14", "guest_moves_Å": 1.4, "film's_largest_move_Å": 2.3, "lesser_sites_passed": 1}, {"top_eV": 3.22, "neighbours_at_the_top_Å": "O 2.11, O 2.14, O 2.18, O 2.23, O 2.37, O 2.89", "next_site_eV": 2.86, "neighbours_there_Å": "O 2.15, O 2.16, O 2.16, O 2.19, O 2.21", "guest_moves_Å": 1.8, "film's_largest_move_Å": 1.5}], "film's_bonds_changed_at_the_end": {"broken": {"Hf–O": 3, "La–O": 14}, "made": {"Hf–O": 3, "La–O": 12}}, "lasting_change_in_the_film_eV": 0.24}}, "cell 2": {"search": "10 paths that a learned potential proposed, 373 pulls and 11 bands met 250 sites and 49 converged saddles, in 24,707 force calls, of which the last 9,628 gained little or nothing.", "barrier_eV": {"r²SCAN": 4.57, "r²SCAN+rVV10": 4.58, "PBEsol": 4.03, "HSE06": 4.46, "DD-PBE0": 4.49}, "r²SCAN": {"lowest_site": {"film's_bonds_changed": {"broken": {"Hf–O": 4, "La–O": 16}, "made": {"Hf–O": 4, "La–O": 14}}, "neighbours_Å": "O 2.18, O 2.24, O 2.31, O 2.36, O 2.36, O 2.71, O 2.74", "guest's_Bader_charge_e": 2.22, "cell's_moment_μB": 0, "film's_strain_energy_eV": 6.11, "atoms_within_3.6_Å_of_the_guest_xyz": "O 0.59 1.36 1.60; O -1.34 -0.97 1.51; O -2.13 -0.07 -0.88; O 0.87 -2.15 0.44; O 2.20 0.55 -0.66; O 0.73 -1.04 -2.40; O 0.24 1.93 -1.93; Hf 1.35 -2.69 -1.33; Hf 1.83 0.79 -2.64; Hf -3.13 -0.15 1.04; O 2.65 -0.62 2.15; Hf 1.25 0.42 3.21; O -0.73 -3.11 -1.57"}, "highest_top": {"distance_from_the_lowest_site_Å": 3.2, "film's_bonds_changed_since_then": {"broken": {"Hf–O": 5, "La–O": 6}, "made": {"Hf–O": 4, "La–O": 10}}, "neighbours_Å": "O 2.08, O 2.19, O 2.20, O 2.24, O 2.26, O 3.10", "guest's_Bader_charge_e": 2.13, "cell's_moment_μB": 0, "film's_strain_energy_eV": 8.55, "atoms_within_3.6_Å_of_the_guest_xyz": "O 1.66 -1.15 -0.48; O 0.55 1.36 -1.62; O -1.57 1.53 0.21; O -1.14 -1.83 -0.62; O -0.69 -0.35 2.12; Hf -2.60 0.19 1.41; Hf 0.64 -2.88 -0.56; O 2.55 1.39 1.08; La 2.80 0.73 -1.32; O -3.43 -0.41 -0.30; La -2.56 1.58 -1.92; La -0.11 3.46 -0.91"}, "hops": [{"top_eV": 4.57, "neighbours_at_the_top_Å": "O 2.08, O 2.19, O 2.20, O 2.24, O 2.26, O 3.10", "next_site_eV": 2.49, "neighbours_there_Å": "O 2.11, O 2.20, O 2.26, O 2.29, O 2.29, O 2.29", "guest_moves_Å": 4.6, "film's_largest_move_Å": 1.9, "lesser_sites_passed": 5}, {"top_eV": 2.9, "neighbours_at_the_top_Å": "O 2.12, O 2.19, O 2.25, O 2.26, O 2.28, O 2.38", "next_site_eV": 1.52, "neighbours_there_Å": "O 2.12, O 2.16, O 2.19, O 2.24, O 2.27", "guest_moves_Å": 0.2, "film's_largest_move_Å": 2.2}, {"top_eV": 2.01, "neighbours_at_the_top_Å": "O 2.19, O 2.23, O 2.27, O 2.28, O 2.29, O 2.39", "next_site_eV": 0.5, "neighbours_there_Å": "O 2.20, O 2.22, O 2.25, O 2.29, O 2.39, O 2.78, O 3.00", "guest_moves_Å": 2.2, "film's_largest_move_Å": 2.1, "lesser_sites_passed": 3}, {"top_eV": 1.67, "neighbours_at_the_top_Å": "O 2.19, O 2.20, O 2.20, O 2.36, O 2.43, O 2.48, O 2.80", "next_site_eV": 0.33, "neighbours_there_Å": "O 2.12, O 2.22, O 2.22, O 2.28, O 2.30, O 2.88", "guest_moves_Å": 2.8, "film's_largest_move_Å": 2.3, "lesser_sites_passed": 5}, {"top_eV": 3.58, "neighbours_at_the_top_Å": "O 2.07, O 2.07, O 2.10, O 2.62, O 2.90, La 3.20", "next_site_eV": 2.99, "neighbours_there_Å": "O 2.08, O 2.17, O 2.21, O 2.45, O 2.45", "guest_moves_Å": 3.4, "film's_largest_move_Å": 2.5, "lesser_sites_passed": 1}, {"top_eV": 3.5, "neighbours_at_the_top_Å": "O 2.11, O 2.13, O 2.25, O 2.32, O 2.40, O 3.08", "next_site_eV": 2.8, "neighbours_there_Å": "O 2.17, O 2.24, O 2.26, O 2.27, O 2.44, O 2.58, O 2.86", "guest_moves_Å": 2.1, "film's_largest_move_Å": 2.1}], "film's_bonds_changed_at_the_end": {"broken": {"Hf–O": 4, "La–O": 17}, "made": {"Hf–O": 5, "La–O": 14}}, "lasting_change_in_the_film_eV": -1.58}}}, "run_times": ["further relaxations at one charge, in r²SCAN at the searches' cutoff, in our DFT code, 2 runs (111 atoms): 87 to 111 s each on one H100.", "a stretch of the search for hops, in r²SCAN at the searches' cutoff, in our DFT code, 5 runs (111 atoms): 456 to 1,881 s each on one H100.", "searches for saddles and their ends with a learned potential, and not DFT, 4 runs (111 atoms): 582 to 669 s each on one shared H100.", "saddles from proposed paths, in r²SCAN at the searches' cutoff, in our DFT code, 2 runs (111 atoms): 210 to 264 s each on one H100.", "bands that could complete a lower chain, in r²SCAN at the searches' cutoff, in our DFT code, 2 runs (111 atoms): 33 to 71 s each on one H100.", "single points in r²SCAN, with the search for lower states, in our DFT code, 8 runs (110 to 111 atoms): 361 to 1,167 s each on 8 vCPUs (AMD EPYC 9755).", "single points in r²SCAN, then r²SCAN+rVV10, then PBEsol, with the search for lower states, in our DFT code, 4 runs (111 atoms): 218 to 325 s each on 8 vCPUs (AMD EPYC 9755).", "single points in HSE06, then DD-PBE0, with the search for lower states, in our DFT code, 4 runs (111 atoms): 20 to 38 s each on one H100.", "relaxations of the film with the guest taken out, in r²SCAN at the searches' cutoff, in our DFT code, 2 runs (110 atoms): 496 to 894 s each on 4 vCPUs (AMD EPYC 9755)."]}